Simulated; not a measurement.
{"formula": "TiSnO4", "space_group": "I4_1md", "property": "pair of antisites", "of": {"defect": "Sn and Ti on each other's sites", "charge": 0}, "method": {"name": "r²SCAN supercell, relaxed in a fixed cell", "program": "dft", "known_error": "It wasn't checked against measurement; in seven tests a larger cell changed it by up to 0.34 eV, and may change it by more where the two atoms aren't neighbours or leave their sites."}, "notes": ["Two nearby atoms of unlike elements, from among Sn and Ti, were exchanged in a supercell of 96 atoms that repeats every 11.2 Å, and all atoms were relaxed in the fixed cell.", "Only the neutral defect was calculated, though in a crystal with a gap a charged one may cost less.", "The values leave out spin–orbit coupling.", "The remaining notes are on the crystal's structure and ground state.", "The gap in r²SCAN is typically 20 to 30% too narrow, by our tests."], "caution": "Some of these results are doubtful; see the notes after them.", "structure": {"cell": {"a": 6.618, "c": 6.177}, "sites": [["Ti", "4a", 0, 0, 0], ["Sn", "4a", 0, 0, 0.4978], ["O", "8b", 0, 0.1932, 0.7589], ["O", "8b", 0, 0.1965, 0.2363]], "relaxed_in": "r²SCAN", "starting_structure": "a calculated one from the Alexandria database"}, "values": {"energy_to_exchange_two_nearby_atoms_eV": -0.26}, "ground_state": {"method": "r²SCAN", "program": "dft", "energy_above_hull_meV_per_atom": 49, "magnetic_order": "none"}, "notes_on_the_results": {"notes": ["The cheapest pair is Sn–Ti (3.10 Å), whose exchange takes −0.26 eV. Since that is below zero, the crystal is lower with some atoms exchanged than in this order.", "The mean distance to the atoms that were nearest to each site goes from 2.05 to 1.97 Å with Ti on Sn's site (6 O) and from 1.98 to 2.06 Å with Sn on Ti's site (6 O).", "The crystal's gap in r²SCAN is 2.20 eV, and the swap leaves no level deep in it, and no free electrons or holes.", "A learned potential (PET-OMat) gave DFT its first guesses, and found no other low minimum by pushing the atoms around this pair, leaving aside any in which it goes back. Also relaxed: Sn–Ti (3.07 Å), 0.05 eV higher.", "The remaining notes are on the crystal's structure and ground state.", "Another structure of this formula, one from the Materials Project in space group Cmmm, lies 24 meV per atom below the crystal."]}, "run_times": {"this_property": ["The learned potential PET-OMat, relaxations of a supercell with an antisite pair (96 atoms, 2 defect positions): 44 s on 16 vCPUs (AMD EPYC).", "r²SCAN relaxation in a fixed cell, 3 runs (96 atoms, 4 k-points): from 21 s (4 steps) to 43 s (6 steps) on 16 vCPUs (AMD EPYC), summing to 98 s.", "r²SCAN single point, 6 runs (96 atoms): from 34 s (4 k-points, spin-polarised) to 55 s (3×3×3 k-mesh) on 16 vCPUs (AMD EPYC), summing to 4.1 min.", "r²SCAN single point, 2 runs (12 atoms): 10 s (32 k-points) and 11 s (6×6×6 k-mesh) on 4 vCPUs (AMD EPYC).", "Together these used 1.8 vCPU-hours.", "Its runs, timed or not, include those on the perfect crystal."]}}